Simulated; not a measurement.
{"formula": "Y2Pt3GaSn4", "space_group": "P-4m2", "property": "Mössbauer parameters", "of": {"nucleus": "119Sn"}, "method": {"name": "r²SCAN", "program": "dft", "known_error": "In our tests its isomer shifts missed 27 measured ones by 0.12 mm/s on average, and its splittings were typically a quarter off, and too large for tin(II)."}, "notes": ["The parameters are for atoms at rest. Velocities are for the γ ray of 23.87 keV. The splitting has the sign of eQVzz, for the excited level's tabulated quadrupole moment Q of −132 mb (Stone, IAEA, INDC(NDS)-0833, 2021). A site's number counts its element's sites in the structure's order.", "The isomer shift is against CaSnO₃ or SnO₂, from the density at the nucleus by a straight line that is fitted to the measured shifts of 27 sites. How well it ranks similar crystals hasn't been tested.", "Spin–orbit coupling is left out, which can move the gradients at and beside Pt and Sn. In our tests it moved some heavy elements' by next to nothing, and Bi's in Bi₂Se₃ by over half.", "The remaining notes are on the crystal's structure and ground state.", "r²SCAN puts grey tin, the reference for Sn, about 0.1 eV per atom too far below white tin, the metal (against the real difference in Mehl et al., arXiv:2010.07168). So a metal's formation energy can be about 0.1 eV too high for each Sn atom, as our fit to measured intermetallics also finds, with a wide scatter. That changes its energy above the hull only where elemental Sn is a competing phase."], "structure": {"cell": {"a": 4.31, "c": 11.662}, "sites": [["Y", "2g", 0, 0.5, 0.2437], ["Pt", "1a", 0, 0, 0], ["Pt", "2g", 0, 0.5, 0.6405], ["Ga", "1b", 0.5, 0.5, 0], ["Sn", "1c", 0.5, 0.5, 0.5], ["Sn", "1d", 0, 0, 0.5], ["Sn", "2g", 0, 0.5, 0.8602]], "relaxed_in": "r²SCAN", "starting_structure": "a guess, made by putting other elements into a known structure and scaling its cell"}, "values": {"sites": {"Sn1": {"isomer_shift_mm_per_s": 1.55, "quadrupole_splitting_mm_per_s": 0.78, "Vzz_1e21_V_per_m2": -9.4, "asymmetry": 0, "Vzz_axis": "along c"}, "Sn2": {"isomer_shift_mm_per_s": 1.55, "quadrupole_splitting_mm_per_s": 0.86, "Vzz_1e21_V_per_m2": -10.4, "asymmetry": 0, "Vzz_axis": "along c"}, "Sn3": {"isomer_shift_mm_per_s": 1.54, "quadrupole_splitting_mm_per_s": -0.72, "Vzz_1e21_V_per_m2": 8.07, "asymmetry": 0.66, "Vzz_axis": "at right angles to c"}}, "mean_isomer_shift_mm_per_s": 1.55}, "ground_state": {"method": "r²SCAN", "program": "dft", "energy_above_hull_meV_per_atom": 145, "magnetic_order": "none"}, "notes_on_the_results": {"notes": ["By Löwdin's projections, Sn1's valence shell holds 1.34 s and 2.83 p electrons, of which the p orbital along the axis of Vzz holds 1.09 electrons, and the two across it 0.87 each on average; Sn2's valence shell holds 1.34 s and 2.83 p electrons, of which the p orbital along the axis of Vzz holds 1.10 electrons, and the two across it 0.86 each on average; Sn3's valence shell holds 1.26 s and 2.97 p electrons, of which the p orbital along the axis of Vzz holds 0.92 electrons, and the two across it 1.03 each on average. These counts move charge from anions to cations, so they compare only between sites with like neighbours, and to about 0.03 electron. In our tests such counts followed large changes of a gradient, but not always those of about 10%. In a few test crystals an s electron was worth about +3.6 mm/s of shift, and a p electron −0.4."]}, "run_times": {"this_property": ["r²SCAN single point with electric field gradients (10 atoms, 1,960 k-points): 16 s on 16 vCPUs (AMD EPYC).", "r²SCAN single point with electric field gradients (10 atoms, 864 k-points): 59 s on 4 vCPUs (AMD EPYC).", "r²SCAN single point (10 atoms, 384 k-points): 42 s on 4 vCPUs (AMD EPYC).", "Together these used 11 vCPU-minutes."]}}